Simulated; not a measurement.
{"formula": "Cu2In2TeS3", "space_group": "C2", "property": "point defect", "of": {"defect": "Mg on In's site"}, "method": {"name": "HSE06 supercell at one k-point, with the atoms held where r²SCAN left them after a search in PBEsol, and corrected for its size", "program": "VASP 6.6.1, with our DFT code for the band gap and the permittivities, and pydefect 0.10.1 for the correction"}, "notes": ["Only the nearest neighbours are listed, so longer bonds may be left out.", "A shallow level's depth isn't the hybrid's own, since the model takes its mass and permittivity from the study in r²SCAN.", "The remaining notes are on the crystal's structure and ground state.", "r²SCAN puts Cu's and Ag's filled d levels too high, so such a compound's gap is typically 0.6 to 1.1 eV too narrow, and can close."], "caution": "Some of these results are doubtful; see the notes after them.", "structure": {"cell": {"a": 12.778, "b": 5.715, "c": 5.678, "beta": 116.22}, "sites": [["Cu", "4c", 0.1382, 0, 0.415], ["In", "4c", 0.1297, 0.4597, 0.8648], ["Te", "2a", 0, 0.7695, 0], ["S", "2b", 0, 0.1974, 0.5], ["S", "4c", 0.2498, 0.7282, 0.7255]], "relaxed_in": "r²SCAN", "starting_structure": "a calculated one from the Open Quantum Materials Database"}, "values": {"host_band_gap_eV": 1.04, "stable_charges": [0, -1], "transition_levels": [{"charges": "0/-1", "above_valence_band_eV": 0.04, "below_conduction_band_eV": 1.0, "kind": "shallow acceptor"}]}, "ground_state": {"method": "r²SCAN", "program": "our DFT code", "energy_above_hull_meV_per_atom": 29, "magnetic_order": "none"}, "notes_on_the_results": {"notes": ["Charges from +1 to −1 were calculated, in a supercell of 48 atoms whose images lie 10.7 Å apart. There, at one mean-value k-point, away from Γ, VASP relaxed seven defect structures with PBEsol, and then, with r²SCAN, the best at each charge that the defect held. A relaxation stops, often at its first step in the second functional, once it is predicted to gain under 4 meV more in the first or 8 meV in the second, and that gain is counted. One that runs out of steps may have up to 50 meV left. The size correction (after Kumagai and Oba) uses a static permittivity of 11.4 to 12.5 by axis, from our DFT code's perturbation theory with r²SCAN. That functional gives this crystal a direct gap of only 0.34 eV, so the permittivity is a rough one, from a coarse k-mesh that avoids the points of high symmetry.", "VASP then ran HSE06 on two of the defect's structures and on the perfect cell, with the atoms held. Those are the states that were stable in r²SCAN or might become so, and the hybrid hasn't tested any other charge. The valence-band top is the perfect cell's highest level, moved by r²SCAN's step from its k-point to the true top, and the gap of 1.0 eV is HSE06's by our DFT code. These values leave out spin–orbit coupling, which narrows the ground state's gap by 0.02 eV.", "As the Fermi level rises through the gap, the defect's charge goes from 0 to −1. (0/−1) is shallow: no deeper state of its hole was found, and a hydrogen-like model with a calculated band mass of 0.48 free-electron masses binds it by roughly 0.045 eV. No positive state was found to be stable in the gap.", "Counting from the valence-band top, the study from r²SCAN's energies, in the same gap, has (0/−1) shallow, about 0.045 eV from the valence-band top by a hydrogen-like model.", "At a charge of −1, it has 3 S at 2.42 to 2.45 Å and 1 Te at 2.75 Å, where In had 3 S at 2.50 to 2.53 Å and 1 Te at 2.76 Å.", "In HSE06 some of the charge is in a band at a charge of 0, so that state is left out.", "These further numbers aren't settled. A state at a charge of 0 isn't counted, since some of the charge is in a band. If it is counted, then by HSE06's own states, at 0 and −1, (0/−1) lies 0.21 eV above the valence-band top. The energy of so spread a hole depends on the cell. At its one k-point, the perfect crystal's highest filled level lies 0.08 eV below the valence-band top, and the hole gains up to 0.12 eV by exchange with itself."], "on_the_method": {"known_error": "Only two deep acceptors' levels were checked, which were 0.06 and 0.13 eV deeper than measured."}}, "run_times": {"this_property": ["Our DFT code, r²SCAN single point (8 atoms, 48 k-points): 7 s on 4 vCPUs (Intel Xeon 6975P-C).", "Our DFT code, HSE06 single point (8 atoms, 75 k-points): 71 s on 16 vCPUs (AMD EPYC).", "Our DFT code, r²SCAN single point with band energies (8 atoms, 5×5×5 k-mesh, bands at 4 k-points): 12 s on 4 vCPUs (AMD EPYC).", "Our DFT code, r²SCAN DFPT permittivity and Born charges with their ground state (8 atoms, 48 k-points): 5.6 min on 4 vCPUs (Intel Xeon 6975P-C).", "Our DFT code, r²SCAN DFPT Γ-point phonons with their ground state (8 atoms, 48 k-points): 58 min on 4 vCPUs (Intel Xeon 6975P-C).", "pydefect, finite-size charge corrections, 7 runs: 2 to 3 s each on 4 vCPUs, summing to 16 s.", "Its runs, timed or not, include those on the perfect crystal, and the semilocal search for the defect's structures."]}}